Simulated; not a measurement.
{"formula": "Sr2SnS3", "space_group": "Immm", "property": "Seebeck coefficient against doping and temperature", "of": {"carriers": "holes"}, "method": {"name": "Boltzmann equation at a constant relaxation time, on r²SCAN's bands with spin–orbit coupling and without rVV10", "program": "The DFT code and BoltzTraP2 26.3.1", "known_error": "In our only tests with gaps over 1 eV in r²SCAN, on three oxides and TiCoSb, whose gaps reach 2.2 eV, it fell short of all 14 measured coefficients, typically by a third."}, "notes": ["BoltzTraP2 interpolated the bands from 704 k-points that symmetry leaves distinct, and misses further points near the edges by about 1 meV.", "Each mass is that of one parabolic band with as many holes and the same conductivity or Seebeck coefficient.", "While one sign of carrier conducts, the coefficient depends on how the relaxation time changes with energy, and not on its length. The second set of values has scattering in proportion to the density of states, which in doped crystals missed measurements by more, nearly always falling short, and sometimes had the wrong sign.", "The highest power factor is sought among the dopings of 10¹⁷ to 10²¹ per cm³ that give the coefficient the carriers' own sign, and leave the Fermi level within 0.5 eV of the gap.", "Doping only moves the Fermi level in the static crystal's bands, which is crude at 10²¹ per cm³. Phonon drag and polarons are left out, and whether the crystal can be so doped or so heated isn't calculated.", "The remaining notes are on the crystal's structure and ground state.", "The gap in r²SCAN+rVV10 is typically 20 to 30% too narrow, by our tests."], "caution": "Some of these results are doubtful; see the notes after them.", "structure": {"cell": {"a": 4.213, "b": 5.943, "c": 12.659}, "sites": [["Sr", "4i", 0, 0, 0.3344], ["Sn", "2a", 0, 0, 0], ["S", "2d", 0.5, 0, 0.5], ["S", "4j", 0.5, 0, 0.1649]], "relaxed_in": "r²SCAN+rVV10", "starting_structure": "a calculated one from the Alexandria database"}, "values": {"net_doping_per_cm3": [1e+18, 1e+19, 1e+20, 1e+21], "seebeck_coefficient_microvolt_per_K": {"300 K": [626, 428, 233, 58], "600 K": [686, 488, 290, 90], "900 K": [711, 513, 314, 108]}, "seebeck_coefficient_with_scattering_by_density_of_states_microvolt_per_K": {"300 K": [586, 390, 207, 72], "600 K": [681, 483, 288, 106], "900 K": [717, 519, 321, 120]}, "seebeck_coefficient_by_axis_microvolt_per_K": {"a": {"300 K": [618, 419, 217, 16], "600 K": [654, 456, 256, 56], "900 K": [682, 484, 285, 92]}, "b": {"300 K": [629, 431, 235, 59], "600 K": [688, 490, 291, 90], "900 K": [712, 514, 315, 108]}, "c": {"300 K": [554, 356, 163, 10], "600 K": [619, 420, 223, 45], "900 K": [658, 460, 262, 82]}}, "conductivity_over_relaxation_time_1e18_per_ohm_m_s": {"300 K": [0.07, 0.69, 6.9, 63], "600 K": [0.065, 0.65, 6.5, 59], "900 K": [0.061, 0.61, 6.0, 55]}, "conductivity_over_relaxation_time_by_axis_1e18_per_ohm_m_s": {"a": {"300 K": [0.005, 0.05, 0.5, 2.8], "600 K": [0.0039, 0.039, 0.38, 2.4], "900 K": [0.0031, 0.031, 0.3, 2.2]}, "b": {"300 K": [0.2, 2.0, 20, 190], "600 K": [0.19, 1.9, 19, 170], "900 K": [0.18, 1.8, 18, 160]}, "c": {"300 K": [0.0064, 0.062, 0.52, 1.6], "600 K": [0.0034, 0.033, 0.3, 1.5], "900 K": [0.0023, 0.023, 0.22, 1.4]}}, "undoped_seebeck_coefficient_microvolt_per_K": {"900 K": -282}, "undoped_seebeck_coefficient_with_scattering_by_density_of_states_microvolt_per_K": {"900 K": -560}, "undoped_seebeck_coefficient_by_axis_microvolt_per_K": {"a": {"900 K": -446}, "b": {"900 K": -283}, "c": {"900 K": 314}}, "undoped_conductivity_over_relaxation_time_1e18_per_ohm_m_s": {"900 K": 0.0011}, "undoped_conductivity_over_relaxation_time_by_axis_1e18_per_ohm_m_s": {"a": {"900 K": 7.1e-05}, "b": {"900 K": 0.0031}, "c": {"900 K": 2.3e-05}}, "undoped_carriers_of_each_sign_per_cm3": {"900 K": 6400000000000000.0}, "fermi_level_below_the_valence_band_top_eV": {"300 K": [-0.12, -0.06, 0.0, 0.13], "600 K": [-0.3, -0.18, -0.05, 0.13], "900 K": [-0.49, -0.31, -0.12, 0.12]}, "conductivity_mass_in_electron_masses": {"300 K": [0.41, 0.41, 0.41, 0.45], "600 K": [0.43, 0.43, 0.44, 0.48], "900 K": [0.46, 0.46, 0.47, 0.51]}, "seebeck_mass_in_electron_masses": {"300 K": [2.8, 2.8, 2.7, 2.0], "600 K": [2.2, 2.2, 2.2, 1.6], "900 K": [1.8, 1.8, 1.8, 1.3]}, "highest_power_factor_over_relaxation_time_1e10_W_per_m_K2_s": {"300 K": 42, "600 K": 73, "900 K": 86}, "doping_at_that_power_factor_per_cm3": {"300 K": 2e+20, "600 K": 4e+20, "900 K": 4e+20}, "seebeck_coefficient_at_that_power_factor_microvolt_per_K": {"300 K": 164, "600 K": 177, "900 K": 185}, "gap_of_these_bands_eV": 1.69}, "ground_state": {"method": "r²SCAN+rVV10", "program": "dft", "energy_above_hull_meV_per_atom": 53, "magnetic_order": "none"}, "notes_on_the_results": {"notes": ["The bands have a gap of 1.69 eV, against a gap of 1.72 eV without spin–orbit coupling.", "Within 0.3 eV of their top, the valence bands have maxima at the zone-boundary point k = (0, 0.5, 0.5) (2 valleys). Here k is in the reciprocal axes of the conventional cell. Valleys with a barrier of under 15 meV between them count as one.", "The undoped values hang on the gap, and the coefficient above all on the assumption that electrons and holes have the same relaxation time. At 900 K they hold only for a perfect crystal, since a real one's defects can outnumber so few carriers. At 900 K the coefficient can be tens of μV/K off, since the sums count no state over 18 kT from the Fermi level. At 300 and 600 K the gap is too wide for the sums to give them.", "The values without an axis are for grains of all orientations side by side. It can conduct under 5% as well along a and along c as it does at best, so the coefficient there is of little use.", "The remaining notes are on the crystal's structure and ground state.", "Another structure of this formula, one from Alexandria in space group C2/c, lies 10 meV per atom below the crystal."]}, "run_times": {"this_property": ["r²SCAN single point, 2 runs (6 atoms): 5 s (64 k-points) and 6 s (243 k-points) on 4 vCPUs (AMD EPYC).", "r²SCAN single point with band energies, 2 runs (6 atoms, 64 k-points): 6 s (bands at 30 k-points) and 9 s (bands at 80 k-points) on 4 vCPUs (AMD EPYC).", "r²SCAN+SOC single point with band energies, 4 runs (6 atoms, 64 k-points): from 9 s (bands at 159 k-points) to 25 s (bands at 262 k-points) on 16 vCPUs, summing to 56 s.", "BoltzTraP2, band interpolation and Boltzmann transport (6 atoms, 4 bands, 704 irreducible k-points): 20 s on 4 vCPUs (Intel Xeon).", "BoltzTraP2, band interpolation and search for valleys (6 atoms, 4 bands, 704 irreducible k-points): 17 s on 4 vCPUs (Intel Xeon).", "Together these used 19 vCPU-minutes."]}}